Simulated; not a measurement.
{"formula": "Cu(NH3)2Br", "space_group": "C2/c", "property": "spin–orbit splittings at the band edges", "method": {"name": "r²SCAN with spin–orbit coupling", "program": "dft", "known_error": "In our tests on 11 semiconductors with no atom heavier than tellurium, r²SCAN's split-off energies were typically 5% under the measured ones (in Carrier and Wei, arXiv:cond-mat/0403409), while its gaps are usually too narrow, and its spin splittings have had only one test against measurement (Sakano et al., arXiv:1205.3005)."}, "notes": ["The bands, and so the gap, were made self-consistent with spin–orbit coupling, with no atom moved.", "The crystal has an inversion, which with time reversal keeps every level twofold, so no band's spins are split.", "Coordinates of k are in the reciprocal axes of the conventional cell.", "The remaining notes are on the crystal's structure and ground state.", "r²SCAN+rVV10 puts Cu's and Ag's filled d levels too high, so such a compound's gap is typically 0.6 to 1.1 eV too narrow, and can close."], "structure": {"cell": {"a": 6.652, "b": 12.671, "c": 5.655, "beta": 114.31}, "sites": [["Cu", "4a", 0, 0, 0], ["N", "8f", 0.1731, 0.1236, 0.0924], ["H", "8f", 0.0856, 0.1915, 0.0773], ["H", "8f", 0.216, 0.3806, 0.7172], ["H", "8f", 0.2383, 0.3689, 1.0181], ["Br", "4e", 0, 0.3701, 0.25]], "relaxed_in": "r²SCAN+rVV10", "starting_structure": "a measured one from the Crystallography Open Database"}, "values": {"r²SCAN_gap_without_the_coupling_eV": 2.39, "r²SCAN_gap_with_the_coupling_eV": 2.39, "valence_top_at": "near k = (0, 0.83, 0)", "conduction_bottom_at": "Γ", "valence_spin_splitting_meV": 0, "valence_spin_splitting_coefficient_α_eV_Å": 0, "conduction_spin_splitting_meV": 0, "conduction_spin_splitting_coefficient_α_eV_Å": 0}, "ground_state": {"method": "r²SCAN+rVV10", "program": "dft", "energy_above_hull_meV_per_atom": 21, "magnetic_order": "none"}, "notes_on_the_results": {"notes": ["Without the coupling, neither edge is a threefold level that lies clear of the other bands, so no split-off energy is given."]}, "run_times": {"this_property": ["r²SCAN single point (20 atoms, 48 k-points): 5 s on 4 vCPUs (AMD EPYC).", "r²SCAN single point (20 atoms, 192 k-points): 10 s on 16 vCPUs (AMD EPYC).", "r²SCAN single point with band energies (20 atoms, 48 k-points, bands at 94 k-points): 8 s on 16 vCPUs (AMD EPYC).", "r²SCAN single point with band energies (20 atoms, 48 k-points, bands at 19 k-points): 11 s on 4 vCPUs (AMD EPYC).", "r²SCAN+SOC single point with band energies (20 atoms, 48 k-points, with a search for the band edges over many further k-points): 9 s on 16 vCPUs (AMD EPYC).", "Together these used 8.3 vCPU-minutes."]}}